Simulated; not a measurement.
{"formula": "CsNbN2", "space_group": "Fd-3m", "property": "dielectric response", "method": {"name": "r²SCAN perturbation theory, at 0 K", "program": "dft", "known_error": "In our tests against measurements, in r²SCAN, electronic permittivities over 5, in transition metals' compounds, were typically 16% too high (12 crystals)."}, "notes": ["The indices and the reflectance, at normal incidence, hold well below the gap and above the vibrations, and the polarisability is by Clausius and Mossotti's relation.", "Tensors have x along a and y in the plane of a and b, and a Born tensor is that of the atom at its site's listed position, with a row for each direction of the field.", "The listed frequencies are harmonic, at Γ and transverse, with each degenerate set given once, and a negative one is imaginary. Stability away from Γ wasn't calculated.", "The remaining notes are on the crystal's structure and ground state.", "A real form can lie above another if it is made at high pressure or temperature. DFT can also misrank two forms, as r²SCAN puts rutile above anatase, and hcp Co above bcc.", "The gap in r²SCAN is typically 20 to 30% too narrow, by our tests."], "values": {"static_permittivity": null, "electronic_permittivity": 6.57, "ionic_permittivity": null, "refractive_index": 2.56, "principal_refractive_indices": [2.562, 2.562, 2.562], "birefringence": 0.0, "reflectance_below_the_gap": 0.192, "electronic_polarisability_Å3_per_formula_unit": 13.6, "static_permittivity_tensor": null, "electronic_permittivity_tensor": [[6.57, 0, 0], [0, 6.57, 0], [0, 0, 6.57]], "born_charges_e": [{"site": "Cs", "mean": 1.34}, {"site": "Nb", "mean": 6.83}, {"site": "N", "mean": -4.09, "tensor": [[-4.09, -2.88, -2.88], [-2.88, -4.09, -2.88], [-2.88, -2.88, -4.09]]}], "infrared_active_frequencies_cm-1": [45, 328, 653], "permittivity_that_each_adds": null, "other_optical_frequencies_cm-1": [-103, 67, 332, 359, 1078], "highest_polar_longitudinal_frequency_cm-1": 933}, "structure": {"origin_choice": 2, "cell": {"a": 8.894}, "sites": [["Cs", "8a", 0.125, 0.125, 0.125], ["Nb", "8b", 0.375, 0.375, 0.375], ["N", "16d", 0.5, 0.5, 0.5]], "relaxed_in": "r²SCAN", "starting_structure": "a calculated one from the Materials Project"}, "ground_state": {"method": "r²SCAN", "program": "dft", "energy_above_hull_meV_per_atom": 9, "magnetic_order": "none"}, "notes_on_the_results": {"notes": ["The static permittivity is too unsure to count as a result. A vibration at Γ is imaginary, at 103i cm⁻¹, so in r²SCAN the crystal would distort, unless zero-point motion or heat holds it. The ions' response holds only at a minimum. Moving the atoms along the vibration at 103i cm⁻¹ would lower the space group to I-42d, R32 or Ima2, or further, depending on how its components are combined. As calculated, the static permittivity would be 23.1.", "The lowest optical vibration's kinetic energy is 100% N, and the highest one's 100% N.", "The structure's symmetry forbids piezoelectricity.", "The remaining notes are on the crystal's structure and ground state.", "The crystal lies 9 meV per atom above another structure of this formula, one from the Materials Project in space group Pbca."]}, "run_times": {"this_property": ["r²SCAN DFPT Γ-point phonons, permittivity and Born charges with their ground state (8 atoms, 5×5×5 k-mesh, further k-points of its own for the field's response): 50 s on 4 vCPUs (Intel Xeon 6975P-C)."]}}